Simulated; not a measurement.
{"step": "cyclo[C(C(CH2)(CH3))CHCHC(CH3)CHCH]* + O* → cyclo[C(C(CH)(CH3))CHCHC(CH3)CHCH]* + OH*", "face": "Ru(0001)", "about": "Part of a network of reactions for the thermal atomic layer deposition of Ru on itself. The slab was cut from the crystal at rev-vdW-DF2's lattice (a = 2.711, c = 4.276 Å), and is 6.4 Å thick, with its lowest 50% of atoms held. In rev-vdW-DF2's tests of this slab with Cl, CO and an adatom, a finer k-mesh than the energies' moved an energy of adsorption by up to 0.01 eV (0.5%), a wider cell (where the site was the same) by 0.01 eV (0.6%), and more held layers by 0.07 eV (3.3%), where the percentages are of those energies' mean size.", "method": "Plane-wave PAW DFT in our DFT code. rev-vdW-DF2 made the structures and vibrations, from starts that learned potentials proposed, and r²SCAN+rVV10, optB88-vdW and RPBE are single points on those structures. optB88-vdW is close kin to rev-vdW-DF2, so their agreement shows little, and RPBE has no dispersion, so it binds large fragments too weakly. A star marks what is adsorbed. Each fragment is alone in its cell on a clean face, where a film that grows is crowded and rough. Energies are electronic, with no zero-point energy unless they say so. The slab is Ru100, with its lowest 50 atoms held, in a cell of 1.59 nm² by 25 Å, with a dipole correction. Its k-mesh is 2×2 shifted for structures and 3×3 shifted for energies, which are extrapolated from a Gaussian smearing of 0.2 eV. Each energy had a search for lower electronic states. rev-vdW-DF2's also tested for a magnet, and the other methods have spin only where it found one. Wavenumbers are with the slab held still, so by the reduced mass the stretch of a bond to one of its atoms is too low, by up to about half where that atom is much the lighter. Reactants and products are each at their lowest found, and apart, from runs that aren't among those timed here. Atoms count as bonded within 1.22 times the sum of their covalent radii plus 0.1 Å, and hollows of different stacking aren't told apart.", "search": "The learned potential PET-MAD began 18 scans and 40 guesses with the bonds half made, and refined the lowest, which it also tried at 24 other places. Another learned potential climbed from 32 copies of the lowest tops. DFT tried 3 of the lowest paths, and a lower one may exist. Moves between sites and conformers are taken to be faster than the step. One calculator jumped between all these structures, which is the likely cause of any warning on its trajectory's energy.", "known_errors": ["Against 15 barriers of small molecules on Ru, Rh, Ir and NiAl, derived from measurements (three are those of functionals that match molecular beams, one of them RPBE), the mean absolute error was 0.41 eV (46% of the mean size) in rev-vdW-DF2, 0.50 (55%) in r²SCAN+rVV10, 0.35 (39%) in optB88-vdW and 0.16 (18%) in RPBE. On average rev-vdW-DF2 put the 7 from the gas 0.56 eV (77%) too low, the 5 splittings on the surface 0.29 eV (31%) too low and the 3 recombinations 0.28 eV (22%) too high. In rev-vdW-DF2, 29 differences between them of over 0.2 eV (0.87 on average) were 58% off, and 86% had the right sign. So rev-vdW-DF2 missed our pass mark (0.2 eV and 25%, with differences under 50% off and 85% right in sign). RPBE met it. Trends between faces are barely tested. No measured case had a halogen, a precursor or a large ligand, or was on Mo or a silicide.", "A random 162 steps were searched again on PET-MAD alone, about three times as hard and from another seed. In rev-vdW-DF2 its top was over 0.1 eV lower (about 14% of a typical barrier) in 24, and that much higher in 11. Only 10 of the lower ones were converged saddles that lead to the products, and those were at most 0.5 eV lower.", "As a test of the program alone, VASP made r²SCAN+rVV10 single points on the same structures for 1099 steps of smaller fragments without spin. Its barriers differed from our DFT code's by a mean 0.004 eV (0.6% of their mean size), and by at most 0.03."], "outcome": "The top is a saddle that was converged on DFT's forces, with a negative curvature along its mode. DFT relaxations from its two sides gave the structures before and after it. Those could stop at 0.05 eV/Å, so either may be a shelf and no true minimum.", "top_above_the_reactants_eV": {"rev-vdW-DF2": 1.58, "r²SCAN+rVV10": 1.74, "optB88-vdW": 1.63, "RPBE": 1.56, "range": "0.18 eV, 11% of their mean size (0.16 eV without RPBE)"}, "reaction_energy_eV": {"rev-vdW-DF2": 0.52, "r²SCAN+rVV10": 0.57, "optB88-vdW": 0.55, "RPBE": 0.47, "range": "0.10 eV, 19% of their mean size (0.05 eV without RPBE)", "signs": "agree"}, "rates": {"about": "By transition-state theory, at kT/h over the highest in free energy of the top and the two sides, with no tunnelling, diffusion or count of equivalent paths. Where two fragments meet, a constant is per site, and is to be multiplied by both coverages. The adsorbate's atoms vibrate harmonically on a rigid slab, with imaginary modes and those under 50 cm⁻¹ raised to that, which understates the entropy of what is loosely bound.", "°C": [200, 300, 400], "forward": {"rev-vdW-DF2_zero_point_change_to_the_top_eV": -0.16, "rev-vdW-DF2_prefactor_over_the_top_at_300_°C_per_s": "8.6e+12", "log10_rate_constant_per_s": {"rev-vdW-DF2": [-2.3, 0.5, 2.4], "r²SCAN+rVV10": [-4.0, -0.9, 1.2], "optB88-vdW": [-2.8, 0.0, 2.0], "RPBE": [-2.0, 0.6, 2.5], "range": [2.0, 1.5, 1.3], "range_without_RPBE": [1.7, 1.4, 1.2]}}, "backward": {"rev-vdW-DF2_zero_point_change_to_the_top_eV": -0.12, "rev-vdW-DF2_prefactor_over_the_top_at_300_°C_per_s": "3.5e+12", "log10_rate_constant_per_s": {"rev-vdW-DF2": [2.5, 4.3, 5.5], "r²SCAN+rVV10": [1.4, 3.3, 4.7], "optB88-vdW": [2.2, 4.0, 5.3], "RPBE": [2.3, 4.1, 5.3], "range": [1.1, 1.0, 0.8], "range_without_RPBE": [1.1, 1.0, 0.8]}}}, "in_rev-vdW-DF2": {"apart": {"cyclo[C(C(CH2)(CH3))CHCHC(CH3)CHCH]*": "C to 2 Ru; C to 1 Ru (×5)", "O*": "O to 3 Ru", "cyclo[C(C(CH)(CH3))CHCHC(CH3)CHCH]*": "C to 3 Ru; C to 1 Ru (×5)", "OH*": "O to 3 Ru"}, "along_the_path": {"before": {"eV_against_the_top_on_the_structures_mesh": -1.1, "parting_C1–H3_Å": 1.1, "forming_H3–O23_Å": 2.42, "bonded": "C to 1 Ru (×7); O to 3 Ru"}, "top": {"eV_against_the_top_on_the_structures_mesh": 0.0, "parting_C1–H3_Å": 1.46, "forming_H3–O23_Å": 1.29, "bonded": "C to 3 Ru; H to 1 Ru; C to 1 Ru (×6); O to 3 Ru"}, "after": {"eV_against_the_top_on_the_structures_mesh": -0.86, "parting_C1–H3_Å": 2.8, "forming_H3–O23_Å": 0.98, "bonded": "C to 3 Ru; C to 1 Ru (×6); O to 2 Ru"}}, "at_the_top": {"bonds_to_the_slab_Å": {"C1–Ru(s)": [2.19, 2.27, 2.43], "H3–Ru(s)": [1.94], "C4–Ru(s)": [2.18], "C10–Ru(s)": [2.17], "C12–Ru(s)": [2.49], "C14–Ru(s)": [2.17], "C19–Ru(s)": [2.54], "C21–Ru(s)": [2.13], "O23–Ru(s)": [2.07, 2.17, 2.19]}, "own_bonds_Å": {"C1–C4": 1.46, "C4–C5": 1.51, "C4–C9": 1.47, "C9–C10": 1.46, "C10–C12": 1.44, "C12–C14": 1.45, "C14–C15": 1.51, "C14–C19": 1.45, "C9–C21": 1.45, "C19–C21": 1.45}, "bader_charge_e": -1.35, "bader_charges_e": {"C1": -0.46, "C4": -0.07, "C5": 0.03, "C9": -0.06, "C10": -0.12, "C12": -0.11, "C14": -0.07, "C15": 0.03, "C19": -0.13, "C21": -0.12, "O23": -0.93}, "work_function_eV": {"clean": 5.29, "with_it": 4.41}, "d_band_centre_of_the_bonded_atoms_when_clean_eV": -1.46, "largest_move_of_a_slab_atom_Å": 0.08, "wavenumbers_cm-1": "1625i 76 96 136 179 190 199 236 248 249 266 277 306 319 348 360 385 450 472 493 508 534 554 570 636 667 725 739 751 787 849 859 909 935 953 991 1001 1011 1047 1064 1106 1134 1149 1207 1243 1269 1281 1320 1350 1351 1357 1366 1383 1406 1421 1423 1427 1430 2601 2891 2909 2941 2951 2967 2978 2996 3002 3047 3081", "structure_Å": "C1 0.00 0.00 1.70; H2 -0.02 -1.08 2.06; H3 -1.44 0.09 1.90; C4 1.17 0.71 2.21; C5 2.12 -0.03 3.13; H6 1.83 0.13 4.18; H7 2.10 -1.11 2.92; H8 3.16 0.31 3.01; C9 1.26 2.17 2.12; C10 2.55 2.85 2.20; H11 3.40 2.31 2.60; C12 2.61 4.29 2.15; H13 3.56 4.75 2.46; C14 1.43 5.13 2.20; C15 1.49 6.42 2.99; H16 2.41 6.98 2.76; H17 0.63 7.06 2.75; H18 1.47 6.20 4.07; C19 0.17 4.43 2.07; H20 -0.73 5.00 2.35; C21 0.06 2.99 2.12; H22 -0.86 2.56 2.52; O23 -2.64 -0.24 1.53; Ru(s) 0.11 -1.75 0.02; Ru(s) -1.28 0.63 0.05; Ru(s) 1.44 0.60 0.06; Ru(s) 2.83 2.98 0.05; Ru(s) 1.43 5.36 0.05; Ru(s) 0.02 2.99 -0.01; Ru(s) -2.68 -1.71 0.07; Ru(s) -3.96 0.63 0.04"}}, "notes": ["Whatever has over nine atoms other than H is in a wider cell than the rest. Each energy is taken against its own cell's clean slab."], "run_times": ["a search for a fragment's poses with the learned potential PET-MAD (122 atoms): 1,176 s on 16 vCPUs (AMD EPYC).", "a search for a step's saddles with the learned potential PET-MAD (123 atoms): 2,330 s on 16 vCPUs (AMD EPYC).", "rev-vdW-DF2 search for a saddle and its ends in our DFT code, with the learned potential PET-MAD choosing the steps (123 atoms): 1,879 s on 16 vCPUs (AMD EPYC).", "rev-vdW-DF2 relaxation of a slab in our DFT code (100 atoms): 82 s on 16 vCPUs (AMD EPYC).", "rev-vdW-DF2 single point on a slab in our DFT code, with a search for lower electronic states, 3 runs (100 to 123 atoms): 47 to 1,113 s each on 16 vCPUs (AMD EPYC).", "r²SCAN+rVV10 single point on a slab in our DFT code, with a search for lower electronic states, 2 runs (100 to 123 atoms): 266 to 509 s each on 16 vCPUs (AMD EPYC).", "optB88-vdW single point on a slab in our DFT code, with a search for lower electronic states, 2 runs (100 to 123 atoms): 78 to 183 s each on 16 vCPUs (AMD EPYC).", "RPBE single point on a slab in our DFT code, with a search for lower electronic states, 2 runs (100 to 123 atoms): 54 to 104 s each on 16 vCPUs (AMD EPYC).", "searches for saddles and their ends with a learned potential, and not DFT (123 atoms): 15 s on one shared H100.", "rev-vdW-DF2 force constants of an adsorbate by finite differences in our DFT code, 4 runs (123 atoms): 1,175 to 1,951 s each on 16 vCPUs (AMD EPYC)."]}